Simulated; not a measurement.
{"formula": "CeNiC2", "space_group": "Amm2", "property": "the thermal expansion, the Grüneisen parameter, and the volume and bulk modulus when warm", "method": {"name": "quasi-harmonic phonons, starting from the crystal as relaxed in r²SCAN", "program": "The DFT code; the learned potential PET-OMat", "settings": {"functional": "PBEsol", "axes": false}, "run_in": "PBEsol", "by_quantity": ["bulk modulus: PBEsol, Reuss's bound at 300 K, on the crystal relaxed again in that", "Grüneisen parameter: PBEsol, quasi-harmonic to first order, at 300 K, on the crystal relaxed again in that", "heat capacity: PBEsol, quasi-harmonic to first order, at constant pressure, with the electrons' part, if any, at 300 K, on the crystal relaxed again in that", "linear thermal expansion: PBEsol, quasi-harmonic to first order, at 300 K, on the crystal relaxed again in that; a mean over directions", "mean linear thermal expansion: PBEsol, quasi-harmonic to first order, on the crystal relaxed again in that; a mean over directions"], "in_general": "Phonons at a few wavevectors are calculated with the crystal pulled and pushed, after relaxing it in the chosen functional. Grüneisen's relation gives the expansion, at the volume of 0 K. Further anharmonicity and magnetic disorder are left out. For 50 simple crystals at 300 K, PBEsol and r²SCAN were typically 5–10% off measurement, and one time in ten a quarter off (Adachi, 2009; Corruccini and Gniewek, 1961; others). The DFT code gives the forces and stresses. Our own scripts take the compliance and the phonons by finite differences, and sum over the modes. Learned potentials, on structures that they relaxed, usually guide the choice of wavevectors and swelling.", "caveats": ["Learned potentials only chose its wavevectors and screened its stability.", "This first-order formula was chosen here over the full quasi-harmonic one because it matched measured expansions better, and this crystal may have been among those compared."]}, "caution": "Some of these results are doubtful; see the notes after them.", "structure": {"cell": {"a": 3.87, "b": 4.506, "c": 6.047}, "sites": [["Ce", "2a", 0, 0, 0], ["Ni", "2b", 0.5, 0, 0.3943], ["C", "4e", 0.5, 0.1524, 0.7036]], "relaxed_in": "r²SCAN", "starting_structure": "a calculated one from the Materials Project"}, "values": {"mean_linear_thermal_expansion_at_300_K_by_PBEsol_in_10⁻⁶/K": 5.6, "mean_linear_thermal_expansion_from_300_to_1000_K_by_PBEsol_in_10⁻⁶/K": 7.0, "mean_Grüneisen_parameter_at_300_K_by_PBEsol": 0.96, "thermal_pressure_coefficient_at_300_K_by_PBEsol_in_MPa/K": 2.58, "Reuss_bulk_modulus_at_300_K_by_PBEsol_in_GPa": "152.2 (and 156.8 at 0 K without vibrations)", "heat_capacity_at_constant_pressure_at_300_K_by_PBEsol_in_J/(K·mol_of_atoms)": 20.6, "volume_at_300_K_with_vibrations_by_PBEsol_in_Å³_per_atom": "12.64 (and 12.55 without them)", "mean_linear_thermal_expansion_at_300_K_in_the_full_quasi-harmonic_approximation_by_PBEsol_in_10⁻⁶/K": 5.7, "share_of_the_positive_part_of_the_expansion_at_300_K_that_modes_with_a_negative_Grüneisen_parameter_cancel_by_PBEsol_in_%": 15}, "notes_on_the_results": {"notes": ["Thermal expansion, quasi-harmonic to first order, in the DFT code with PBEsol, after relaxing the crystal again in that method, to 12.55 Å³ per atom. There it has lost its moments, so these are the phonons of another electronic state. The phonons are frozen waves at 8 special wavevectors, in supercells of up to 24 atoms, with the crystal pulled and pushed by up to 0.8%. As a check, a set that samples the zone more coarsely (4 special wavevectors, in supercells of up to 16 atoms) gives a mean coefficient of 4.9 × 10⁻⁶/K and a mean Grüneisen parameter of 0.85. Both sets were chosen by the learned potential PET-OMat, which gives 6.1 × 10⁻⁶/K for the mean coefficient, on a structure that the potential relaxed and DFT didn't.", "At 300 K the mean linear coefficient is 5.6 × 10⁻⁶/K. The mean coefficient is 4.5 at 200 K, 6.2 at 400 K, 6.6 at 500 K, 7.2 at 700 K, 7.9 at 1000 K and 8.5 at 1300 K, and averages 7.0 from 300 to 1000 K. The modes and the stiffness are kept as at 0 K, so a real crystal's coefficient usually rises further when hot. At 100 K these wavevectors give 2.7, which may be far off, since they stand poorly for the lowest modes.", "At 300 K the coefficient is the mean Grüneisen parameter, 0.96, times the heat capacity, 2.70 J/(K cm³), over three times the bulk modulus, 154.1 GPa by Reuss's bound, all at the volume that zero-point motion gives at 0 K. The first two multiply to the thermal pressure coefficient, by which the pressure rises at fixed volume: 2.58 MPa/K. The full quasi-harmonic approximation, which lets the crystal soften as it swells and here, as a simplification, takes each frequency as a straight line in the strain, gives 5.7 × 10⁻⁶/K, which is no surer.", "The lowest third of the modes, at 118 cm⁻¹ on average and with 67% of their kinetic energy on Ce, have a Grüneisen parameter of 1.08, and add 2.5 × 10⁻⁶/K to the mean coefficient. For the middle third (223 cm⁻¹ on average, 50% on C, which may mix unlike modes) those are 0.54 and 1.2, and for the highest (711 cm⁻¹, 93% on C) 1.29 and 1.4. In the coarser set of wavevectors the parameters differ from these by up to 0.44, and the frequencies by up to 1%. The electrons add 0.5 × 10⁻⁶/K to the mean coefficient. Modes with a negative Grüneisen parameter cancel 15% of what the rest adds. In the coarser set that share is 24%.", "Zero-point motion changes the static crystal's volume by +0.44%, and warming to 300 K by a further +0.30%, which makes 12.64 Å³ per atom. That takes the bulk modulus from the static crystal's 156.8 GPa to 152.2. The heat capacity at 300 K is 20.5 J/(K·mol of atoms) at constant volume, and 20.6 at constant pressure. Of each, 1.0 is the electrons'.", "The calculated modes' frequencies follow, in cm⁻¹ at the volume of 0 K, with each one's Grüneisen parameter under an even pressure in brackets. At q = (1/6, 0, 0), which stands for 7.4% of the zone: 44 (1.57), 48 (1.89), 73 (1.60), 151 (0.01), 155 (1.77), 170 (1.67), 189 (−2.96), 216 (2.01), 504 (0.72), 515 (1.89), 612 (1.53), 1249 (0.16). At q = (1/2, 0, 0), which stands for 3.7% of the zone: 84 (0.56), 112 (2.15), 133 (1.77), 134 (0.72), 148 (1.93), 161 (2.25), 273 (1.94), 278 (−0.43), 505 (0.78), 523 (1.90), 611 (1.53), 1232 (0.13). At q = (1/6, 1/3, 1/3), which stands for 29.6% of the zone: 86 (1.49), 94 (1.18), 122 (1.50), 155 (−0.12), 168 (0.80), 183 (−1.69), 232 (1.36), 266 (1.29), 492 (0.90), 536 (1.69), 592 (1.50), 1234 (0.15). At q = (1/2, 1/3, 1/3), which stands for 14.8% of the zone: 84 (−1.16), 104 (2.03), 143 (2.08), 161 (0.32), 167 (1.26), 212 (0.49), 266 (1.38), 278 (0.72), 490 (0.87), 536 (1.73), 590 (1.51), 1229 (0.16). At q = (1/6, 2/3, 0), which stands for 14.8% of the zone: 112 (0.87), 119 (1.91), 120 (2.10), 160 (0.33), 190 (−1.32), 234 (0.78), 248 (0.42), 287 (1.37), 464 (1.05), 559 (1.44), 567 (1.60), 1231 (0.14). At q = (1/2, 2/3, 0), which stands for 7.4% of the zone: 71 (−2.28), 118 (0.15), 146 (2.37), 170 (0.90), 203 (0.86), 233 (0.84), 244 (−0.01), 283 (1.35), 465 (1.03), 550 (1.55), 562 (1.53), 1231 (0.15). At q = (1/6, 0, 2/3), which stands for 14.8% of the zone: 100 (1.34), 107 (1.55), 126 (2.07), 160 (0.40), 208 (0.64), 220 (1.42), 230 (−1.40), 256 (1.36), 477 (0.95), 545 (1.62), 577 (1.59), 1244 (0.12). At q = (1/2, 0, 2/3), which stands for 7.4% of the zone: 95 (−0.85), 126 (1.43), 145 (2.21), 167 (0.41), 202 (1.27), 221 (1.85), 225 (−1.78), 256 (1.41), 473 (0.96), 542 (1.59), 576 (1.61), 1243 (0.13). Here q is in the reciprocal axes of the conventional cell.", "In DFT the crystal is stable at the wavevectors that were calculated, near the volume that zero-point motion gives it, and hasn't been tested elsewhere. The electrons are smeared by 0.25 eV, which can hide an instability that comes from states near the Fermi level. The crystal is stable throughout the zone in the learned potential PET-OMat, on a structure that the potential relaxed and DFT didn't. Left out are defects, melting and other changes of phase, and any anharmonicity beyond the modes' shift with strain. Ce keeps one valence at every temperature here, though in some real metals that changes, and the volume with it. Where Ce's does, it adds to the expansion."], "on_the_method": {"caveats": ["The modes and the stiffness are kept as at 0 K, so a real crystal's coefficient usually rises further when hot. At 100 K these wavevectors give 2.7, which may be far off, since they stand poorly for the lowest modes."]}}, "run_times": {"this_calculation": ["PBEsol single point, 88 runs: from 7 s (8 atoms, 75 k-points, spin-polarised) to 74 s (8 atoms, 1,008 k-points, spin-polarised) on 4 vCPUs (AMD EPYC), summing to 43 min.", "PBEsol single point, 88 runs (24 atoms): from 13 s (96 k-points) to 49 s (100 k-points) on 16 vCPUs, summing to 30 min.", "PBEsol relaxation, 2 runs (8 atoms, 360 k-points, spin-polarised, 8 steps): 32 to 34 s each on 16 vCPUs (AMD EPYC).", "The learned potential PET-OMat, relaxation, and quasi-harmonic phonons in supercells (4-atom unit cell): 33 s on 4 vCPUs (AMD EPYC).", "Together these used 11 vCPU-hours."]}}